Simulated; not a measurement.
{"title": "Electromigration: the electrons' wind on dissolved Cu as it jumps into a vacancy of Ru", "method": "Plane-wave PAW DFT, at 570 eV with a Fermi–Dirac smearing of 0.1 eV and no spin–orbit coupling, in a cell of 72 sites at the cold lattice. r²SCAN relaxed this named jump's ends, from shaken starts, and its path, by a nudged elastic band of five images, and searched its start and top for lower electronic states. Other routes through the crystal weren't searched here. On a spline through that band, and with no further relaxation, 9 images (half of them by symmetry) gave self-consistent Hamiltonians on 6×6×6 k-points, which the program projected on s, p and d orbitals on 2×2×2. The highest energy is that of a parabola through the top three. The wind is from our own script, and not from that program. It sets each Hamiltonian into the infinite crystal, solves for the scattered waves at the Fermi level (broadened by 0.06 eV) to all orders, fills them as a current would with one relaxation time for all, and sums their work on the atom and its yielding neighbours. Between images it interpolates the Hamiltonians by a cubic, and takes more points of that wherever the force peaks. PBEsol, RPBE and LAK take the same path, scaled to each one's own volume of the crystal, and start from the same spin state. This is a jump in the bulk, whereas atoms in a thin line mostly move along its boundaries and faces. LAK's energies aren't given.", "our tests": "From cells of 64 sites to ones of 108 or 125, r²SCAN's K changed by 1 to 11% for the own atoms of Al, Cu and Mo, by 9 µΩ·cm (over half of a value near zero) for Rh's, and by 40% for Ni in NiAl. From about 100 sites to twice as many, it changed by 7% for that jump and by 4% for one of Al in CuAl2. Twice as many images changed it by 2% or less for Mn in Cu and Nb in Al3Nb, by 3 and 12 µΩ·cm (17% and nearly all, of values near zero) for Ir in IrAl and Rh in RhSi, and by 6 to 48% for Co in Cu, Rh, Ir, W and Co2Si, whose electronic state seems to switch on the way. A band of 11 images changed it by at most 5% in five crooked jumps, and twice the broadening raised Mo's by 11%. On unrelaxed jumps in PBEsol, a rough second route through the program's own linear response gave the force at the top within about 15% in Cu and Al and 35% in Mo. The single relaxation time is untested, and matters most where electrons and holes nearly cancel.", "lab check": "This method missed its lab check. Against 14 firmly measured effective charges times resistivities, nearly all in noble or simple metals, the main method had the wrong sign in 1 (sodium, whose cold cell distorted), and erred by a factor of 1.7 on average, with a wrong sign counted as tenfold. Against 14 less certain ones it had the wrong sign in 4, and the factor was 3.3. In transition metals its sign was wrong in 3 of 4. Most measurements include the direct force, and laboratories differ severalfold. We found none for Ru, Mo, Rh, Ir, W or a compound.", "host": {"formula": "Ru", "structure": "hcp", "space group": "P6_3/mmc (194)", "a, b and c in r²SCAN, Å": [2.705, 2.705, 4.264]}, "jump": {"sites": "from the Ru site to another", "length, Å": 2.64, "in units of a, b and c": [0.33, 0.67, 0.5], "its path, in r²SCAN": "With its copies this jump leads through the whole crystal."}, "result": {"about": "K is the current's work over the whole jump, divided by the jump's length, the charge e and the current density. It's negative where the atom is pushed along the electrons' flow, towards the anode, and K over the metal's resistivity is the wind's part of this jump's effective charge Z*. The field's direct force isn't in it. An element's measured Z* combines all the jumps that carry it through the crystal, and a solute's also has the flow of vacancies around it.", "the wind's coefficient K, in µΩ·cm, for a current along the jump": {"r²SCAN": 19, "PBEsol": 18, "RPBE": 20, "LAK": 20}, "K with the Fermi level 0.05 eV lower and higher, in r²SCAN": [20, 18], "direction": "The direction is uncertain, as a value lies within 20 µΩ·cm of zero or changes sign with the Fermi level. K's real sign may be the opposite, since this method often had the wrong sign against the few, uncertain measurements in transition metals.", "K for other currents, over the jump's length in their direction, in r²SCAN": {"along c": 16, "across c": 24}, "the size of its mean force at 10 MA/cm², in r²SCAN, eV/µm": 0.019, "the highest energy over the start, with no current, eV": {"r²SCAN": 1.26, "PBEsol": 1.33, "RPBE": 1.16}, "rates": {"about": "The common logarithm of (kT/h) exp(−E/kT), per second, for this jump once the vacancy is there, with the highest energy as E. The prefactor is assumed, so it may be a power of ten or two off. In our tests, larger cells changed such barriers by up to 7%, or by up to about 2.5 powers of ten at 105 °C.", "105 °C": {"r²SCAN": -3.9, "PBEsol": -4.8, "RPBE": -2.6}, "400 °C": {"r²SCAN": 3.7, "PBEsol": 3.2, "RPBE": 4.5}}}, "along the path, in r²SCAN": {"the atom's progress along the jump at each image, Å": [0.03, 0.33, 0.65, 0.99, 1.32, 1.65, 1.99, 2.31, 2.61], "energy at each image, eV": [0.0, 0.21, 0.66, 1.09, 1.26, 1.09, 0.66, 0.21, 0.0], "K in each stretch between images, µΩ·cm": [-12, 26, 47, 13, 13, 47, 26, -12], "its nearest atoms in r²SCAN, Å": {"at the start": ["2 Ru at 2.62", "1 Ru at 2.66", "2 Ru at 2.67", "2 Ru at 2.68", "1 Ru at 2.69", "1 Ru at 2.70", "2 Ru at 2.72"], "at the top": ["4 Ru at 2.43"]}, "the whole defect's resistivity, µΩ·cm per at.%": {"by our script, with Ziman's formula, along the jump": {"at the start": 9.16, "at the middle image": 10.6}, "at the start, as a mean over directions": {"by that formula": 10.1, "by the program's own solver, in r²SCAN": 9.86}}}, "series": ["The electrons' wind on dissolved Cu in conductors for wiring", "The electrons' wind on atoms that jump 2.64 Å into a vacancy of Ru"], "structures, in r²SCAN": {"crystal": {"primitive vectors, Å": [[2.7045, 0.0, 0.0], [-1.3523, 2.3422, 0.0], [0.0, 0.0, 4.2635]], "atoms, Å": ["Ru 0 1.5615 1.0659", "Ru 1.3523 0.7807 3.1976"], "supercell, in primitive vectors": [[2, 4, 0], [-4, -2, 0], [0, 0, 3]]}, "the jump's two sites, Å": [[0.0, 1.5615, 1.0659], [0.0, 3.1229, 3.1976]], "the atom and its nearest at the start, from its first site": ["Cu 0 0.01 0.027", "Ru 1.334 -0.761 2.151", "Ru -1.334 -0.761 2.151", "Ru 0 1.543 -2.144", "Ru -1.317 2.33 0.011", "Ru 1.317 2.33 0.011", "Ru -1.342 -0.78 -2.151", "Ru 1.342 -0.78 -2.151", "Ru -2.695 0.005 0.016", "Ru 2.695 0.005 0.016", "Ru 1.35 -2.346 -0.002", "Ru -1.35 -2.346 -0.002", "Ru 2.691 1.565 2.129", "Ru -2.691 1.565 2.129", "Ru 2.695 1.558 -2.113", "Ru -2.695 1.558 -2.113", "Ru 0 -3.122 2.131", "Ru 0 -3.123 -2.123", "Ru 0 0.038 4.264", "Ru 0 -0.002 -4.261"], "the atom and its nearest at the top, from its first site": ["Cu 0 0.781 1.066", "Ru 1.39 2.413 -0.069", "Ru -1.39 -0.852 2.2", "Ru 1.39 -0.852 2.2", "Ru -1.39 2.413 -0.069", "Ru 2.658 0.016 0.01", "Ru 2.658 1.546 2.122", "Ru -2.658 0.016 0.01", "Ru -2.658 1.546 2.122", "Ru 0 0.017 4.257", "Ru 0 1.544 -2.125", "Ru 1.349 -2.332 -0.002", "Ru -1.349 3.894 2.134", "Ru 1.349 3.894 2.134", "Ru -1.349 -2.332 -0.002", "Ru 1.319 2.321 4.26", "Ru -1.319 -0.76 -2.129", "Ru 1.319 -0.76 -2.129", "Ru -1.319 2.321 4.26", "Ru 0 4.683 0.006", "Ru 0 -3.122 2.126"]}, "run_times": ["r²SCAN relaxation of the perfect crystal (2 atoms): 9 s on 8 vCPUs (AMD EPYC).", "r²SCAN relaxations and nudged elastic band in the DFT code (71 atoms): 4,582 s on 16 vCPUs (AMD EPYC).", "r²SCAN single points along a jump, with their models in local orbitals, in the DFT code (71 atoms): 2,564 s on 16 vCPUs (Intel Xeon).", "PBEsol stresses of the perfect crystal, for its volume, in the DFT code (2 atoms): 14 s on 8 vCPUs (AMD EPYC).", "PBEsol single points along a jump, with their models in local orbitals, in the DFT code (71 atoms): 2,239 s on 16 vCPUs (Intel Xeon 6975P-C).", "RPBE stresses of the perfect crystal, for its volume, in the DFT code (2 atoms): 15 s on 8 vCPUs (AMD EPYC).", "RPBE single points along a jump, with their models in local orbitals, in the DFT code (71 atoms): 4,236 s on 16 vCPUs (Intel Xeon).", "LAK stresses of the perfect crystal, for its volume, in the DFT code (2 atoms): 19 s on 8 vCPUs (AMD EPYC).", "LAK single points along a jump, with their models in local orbitals, in the DFT code (71 atoms): 6,264 s on 16 vCPUs (Intel Xeon).", "r²SCAN residual resistivity in the DFT code (71 atoms): 461 s on 16 vCPUs (AMD EPYC)."]}